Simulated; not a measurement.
{"formula": "AgRhF6", "space_group": "P-1", "property": "refractive index and optical absorption", "method": {"name": "r²SCAN by independent particles, moved to HSE06's gap, without excitons, local fields, phonons or spin–orbit coupling", "program": "dft", "known_error": "We have no test on magnets, and in our tests on 54 other crystals with direct gaps over 1.2 eV, it missed the refractive index measured below the gap by 3% on average."}, "notes": ["The onsets share the error of HSE06's gap. In our one test on a magnet of a 4d or 5d metal HSE06's gap was about 2 eV wider than the measured one, and in 44 magnetic insulators of 3d metals it missed by 0.7 eV on average.", "Coordinates of k are in the reciprocal axes of the conventional cell.", "The remaining notes are on the crystal's structure and ground state.", "r²SCAN can choose the wrong magnetic order, or give one to a crystal that really has none."], "caution": "Some of these results are doubtful; see the notes after them.", "values": {"refractive_index_at_long_wavelengths": 2.74, "electronic_permittivity": 7.49, "refractive_index_at_589_nm": 2.27, "refractive_index_at_589_nm_by_polarisation": {"at 21° from c": 1.61, "at 21° from a": 3.3, "nearly perpendicular to the ac plane": 2.22}, "birefringence_at_long_wavelengths": 0.883, "birefringence_at_589_nm": 1.691, "abbe_number": null, "onset_of_direct_absorption_at_1_per_μm_eV": 1.6, "onset_above_band_gap_eV": 0.05, "onset_of_direct_absorption_at_10_per_μm_eV": 1.62, "direct_absorption_at_589_nm_per_μm": 81, "efficiency_of_an_ideal_solar_cell_0.5_μm_thick_by_direct_absorption_percent": 29.2}, "structure": {"cell": {"a": 4.983, "b": 5.032, "c": 5.539, "alpha": 113.14, "beta": 91.72, "gamma": 118.39}, "sites": [["Ag", "1a", 0, 0, 0], ["Rh", "1f", 0.5, 0, 0.5], ["F", "2i", 0.1266, 0.5792, 0.277], ["F", "2i", 0.2653, 0.1488, 0.7192], ["F", "2i", 0.4351, 0.1753, 0.2638]], "relaxed_in": "r²SCAN", "starting_structure": "a calculated one from the Materials Cloud three-dimensional crystals database, as copied in the data set Massive Atomic Diversity"}, "ground_state": {"method": "r²SCAN", "program": "dft", "energy_above_hull_meV_per_atom": 0, "magnetic_order": "ferromagnetic"}, "notes_on_the_results": {"notes": ["Every transition is moved up by 1.41 eV, which makes the least direct gap 1.60 eV, as in HSE06. The band gap in HSE06 is 1.56 eV, and without phonons nothing is absorbed between the two.", "The transition across r²SCAN's least direct gap, at a point near k = (0.13, 0.14, −0.57), is weak: its Kane energy 2|p|²/m is 0.10 eV, as a mean over polarisations. No transition at that point up to 3.0 eV higher has a mean Kane energy of 1 eV. But absorption is strong just above that gap, so the transition across the least direct gap doesn't describe the edge.", "The polarisations' onsets lie close together: their spread, from where one reaches 1 per μm to where all do, is 0.05 eV.", "Up to 9 eV, the mean ε₂, smoothed, has peaks of 21 at 1.9 eV, 1.5 at 3.7 eV, 4.2 at 4.8 eV and 1.9 at 6.3 eV.", "Light of 589 nm lies above the direct gap, so the index there is the real part of a complex one, which we haven't tested and which can change fast with the wavelength. The mean index doesn't rise from 656 nm to 486, where it is 3.87 and 1.04, so it has no Abbe number.", "Sunlight (AM1.5G) offers 27.0 mA/cm² above the band gap of 1.56 eV, of which a film 500 nm thick on a mirror, with no reflection at its front, absorbs 25.3. With only the radiative loss of a perfect absorber with that gap, a film's efficiency would be 29.2%. That is as uncertain as the absorption near the edge.", "The shift exceeds the gap that it corrects, so the strength of the absorption near the edge is uncertain. Where that absorption is strong, the index is uncertain too, even at long wavelengths. In a magnet one shift for all transitions is crude, and those within an ion's own shell, which colour many such crystals, are missing.", "The remaining notes are on the crystal's structure and ground state.", "The crystal's relaxation began in space group R-3 with 8 atoms in the primitive cell, and didn't keep that symmetry.", "Without a U, the gap in r²SCAN of a compound with moments on an open d shell can be several times too narrow.", "The ground state leaves out spin–orbit coupling, which is strong on Rh, and can change or remove the moments, and with them the order and any gap."]}, "run_times": {"this_property": ["HSE06 single point with band energies (8 atoms, 80 k-points, bands at 7 k-points, spin-polarised): 4.2 min on 16 vCPUs (Intel Xeon).", "r²SCAN single point with independent-particle optics, 2 runs (8 atoms, 432 k-points, spin-polarised): 37 s (1 k-point for the optics, 15 empty bands) and 92 s (30 empty bands) on 16 vCPUs (AMD EPYC).", "Together these used 1.7 vCPU-hours."]}}